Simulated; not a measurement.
{"formula": "SrSnTe2", "space_group": "P4/mmm", "property": "Mössbauer parameters", "of": {"nucleus": "119Sn"}, "method": {"name": "r²SCAN+rVV10", "program": "dft", "known_error": "In our tests its isomer shifts missed 27 measured ones by 0.12 mm/s on average, and its splittings were typically a quarter off, and too large for tin(II)."}, "notes": ["The parameters are for atoms at rest. Velocities are for the γ ray of 23.87 keV. The splitting has the sign of eQVzz, for the excited level's tabulated quadrupole moment Q of −132 mb (Stone, IAEA, INDC(NDS)-0833, 2021).", "The isomer shift is against CaSnO₃ or SnO₂, from the density at the nucleus by a straight line that is fitted to the measured shifts of 27 sites. How well it ranks similar crystals hasn't been tested.", "Spin–orbit coupling is left out, which can move the gradients at and beside Sn and Te. In our tests it moved some heavy elements' by next to nothing, and Bi's in Bi₂Se₃ by over half.", "The remaining notes are on the crystal's structure and ground state.", "The ground state's two gaps alone don't show whether spin–orbit coupling has inverted the bands.", "Without spin–orbit coupling, a narrow gap in r²SCAN+rVV10 of a compound of Sb, Te, Hg or Tl can be too wide as well as too narrow.", "With spin–orbit coupling a gap in r²SCAN+rVV10 is usually too narrow, unless the bands are inverted, so it needn't be nearer the real one than the gap without."], "values": {"sites": {"Sn": {"isomer_shift_mm_per_s": 3.61, "quadrupole_splitting_mm_per_s": -0.09, "Vzz_1e21_V_per_m2": 1.12, "asymmetry": 0, "Vzz_axis": "along c (towards a neighbouring Te)"}}}, "structure": {"cell": {"a": 4.605, "c": 6.525}, "sites": [["Sr", "1a", 0, 0, 0], ["Sn", "1d", 0.5, 0.5, 0.5], ["Te", "1b", 0, 0, 0.5], ["Te", "1c", 0.5, 0.5, 0]], "relaxed_in": "r²SCAN+rVV10", "starting_structure": "a calculated one from the Open Quantum Materials Database"}, "ground_state": {"method": "r²SCAN+rVV10", "program": "dft", "energy_above_hull_meV_per_atom": 32, "magnetic_order": "none"}, "notes_on_the_results": {"notes": ["By Löwdin's projections, Sn's valence shell holds 1.90 s and 1.83 p electrons, of which the p orbital along the axis of Vzz holds 0.60 electrons, and the two across it 0.61 each on average. These counts move charge from anions to cations, so they compare only between sites with like neighbours, and to about 0.03 electron. In our tests an imbalance of under 0.2 electron followed the gradient poorly. In a few test crystals an s electron was worth about +3.6 mm/s of shift, and a p electron −0.4."]}, "run_times": {"this_property": ["r²SCAN+rVV10 single point with electric field gradients (4 atoms, 256 k-points): 8 s on 4 vCPUs (AMD EPYC).", "r²SCAN+rVV10 single point (4 atoms, 256 k-points): 8 s on 4 vCPUs (AMD EPYC).", "Together these used 64 vCPU-seconds."]}}